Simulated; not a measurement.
{"formula": "SrRh2O4", "space_group": "Pmmn", "property": "band gap", "method": {"name": "HSE06, without phonons or spin–orbit coupling, but for the values that name the coupling", "program": "dft"}, "notes": ["If this gap lies between the filled and the empty d levels of Rh, excitations within that shell can absorb light far below it.", "HSE06's band edges were sought on its k-mesh, at points where the ground state's bands lie at or near their edges, and where its own levels pointed to a narrower gap. So a place that symmetry doesn't fix is usually taken from those bands, and is only rough.", "Coordinates of k are in the reciprocal axes of the conventional cell."], "caution": "The crystal's structure or ground state is in some doubt; see the notes after the results.", "structure": {"origin_choice": 2, "cell": {"a": 6.176, "b": 11.326, "c": 5.357}, "sites": [["Sr", "2a", 0.25, 0.25, 0.1433], ["Sr", "2b", 0.25, 0.75, 0.463], ["Rh", "4c", 0, 0, 0], ["Rh", "4e", 0.25, 0.0055, 0.502], ["O", "4e", 0.25, 0.0923, 0.8355], ["O", "4e", 0.25, 0.5861, 0.1706], ["O", "8g", 0.0039, 0.5939, 0.6658]], "relaxed_in": "r²SCAN", "starting_structure": "a calculated one from the Materials Project"}, "values": {"band_gap_eV": 3.18, "gap_type": "indirect, but nearly direct", "valence_top_at": "near k = (0.36, 0.03, 0.05)", "conduction_bottom_at": "zone-boundary point k = (0, 0, 0.5)", "least_direct_gap_eV": 3.21, "least_direct_gap_at": "zone-boundary point k = (0, 0, 0.5)", "band_gap_with_spin_orbit_eV": 3.17}, "ground_state": {"method": "r²SCAN", "program": "dft", "energy_above_hull_meV_per_atom": 5, "band_gap_eV": 1.71, "magnetic_order": "none"}, "notes_on_the_results": {"notes": ["The gap with spin–orbit coupling is HSE06's, less the 0.01 eV that the coupling takes from the gap in r²SCAN on this structure.", "The remaining notes are on the crystal's structure and ground state.", "The crystal lies 5 meV per atom above another structure of this formula, one built by analogy with a form of CaRh₂O₄, in space group Pnma."], "on_the_method": {"known_error": "In our tests on 13 compounds of Ru, Rh or Os without moments, to which it gave under 2.3 eV, HSE06's gap was always wider than the measured one, by 0.35 eV on average."}}, "run_times": {"this_property": ["HSE06 single point with band energies (28 atoms, 24 k-points, bands at 8 k-points): 72 s on 16 vCPUs (AMD EPYC).", "r²SCAN+SOC single point with band energies (28 atoms, 24 k-points, with a search for the band edges over many further k-points): 36 s on 16 vCPUs (AMD EPYC).", "Together these used 29 vCPU-minutes.", "Of these, the runs added for a study of the band edges with spin–orbit coupling (methods run: r²SCAN+SOC) used 9.6 vCPU-minutes.", "A calculation may also rest on runs that weren't added for it."]}}